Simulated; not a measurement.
{"formula": "Ag4MnSb2S6", "space_group": "P2_1/c", "property": "magnetic ground state among collinear orders", "method": {"name": "r²SCAN", "program": "dft", "known_error": "On insulators without a U in our tests, it told rightly whether a magnet has a net moment or is an antiferromagnet in 124 of 135, missed measured ordered moments by 0.4 μB on average, and gave an order to 9 of 22 that really have none. Its competing phases and elements may have used one too. Put on one zero, their energies agreed within 0.13 meV per atom in nine of ten, but about one magnetic run in fifty ended in another state."}, "notes": ["The moments are spins alone, and a site's is that within a sphere whose radius is about 0.4 of its atom's shortest bond.", "The values with spin–orbit coupling rest on a further run, with no atom moved and the spins started along c. All the others leave it out."], "caution": "Some of these results are doubtful; see the notes after them.", "values": {"magnetic_order": "antiferromagnetic", "kind_of_order_is_decided_in_this_method": true, "net_moment_μB_per_formula_unit": 0.0, "site_moments_μB": {"Mn": [4.37, -4.37]}, "with_spin_orbit": {"sizes_of_spin_moments_μB": {"Mn": 4.36}}, "without_it_on_the_same_k_points": {"sizes_of_spin_moments_μB": {"Mn": 4.37}}, "list_of_orders": [{"order": "the ground state's order (spins opposed in none of the Mn–Mn pairs at 6.67 Å and all at 7.34 Å)", "energy_meV_per_magnetic_atom": -6.0}, {"order": "spins opposed in all of the Mn–Mn pairs at 6.67 Å and all at 7.34 Å", "energy_meV_per_magnetic_atom": -5.8}, {"order": "spins opposed in all of the Mn–Mn pairs at 6.67 Å and half at 7.34 Å", "energy_meV_per_magnetic_atom": -5.4}, {"order": "spins opposed in all of the Mn–Mn pairs at 6.67 Å and none at 7.34 Å", "energy_meV_per_magnetic_atom": -4.2}, {"order": "parallel spins", "energy_meV_per_magnetic_atom": 0}]}, "structure": {"cell": {"a": 6.667, "b": 8.03, "c": 12.294, "beta": 120.91}, "sites": [["Ag", "4e", 0.2491, 0.2009, 0.3198], ["Ag", "4e", 0.2595, 0.5336, 0.022], ["Mn", "2a", 0, 0, 0], ["Sb", "4e", 0.3436, 0.6548, 0.3116], ["S", "4e", 0.101, 0.592, 0.7236], ["S", "4e", 0.2591, 0.2374, 0.6039], ["S", "4e", 0.3463, 0.6747, 0.514]], "relaxed_in": "r²SCAN", "starting_structure": "a measured one from the Crystallography Open Database"}, "ground_state": {"method": "r²SCAN", "program": "dft", "energy_above_hull_meV_per_atom": 17}, "notes_on_the_results": {"notes": ["By their coarse meshes of k-points, the list's energies can be several meV off.", "Spins are parallel out to 6.67 Å, and opposed in all of the Mn–Mn pairs at 7.34 Å and in all at 7.50 Å. The spins form alternating (001) layers, 5.3 Å apart.", "This is the lowest state found from six collinear starts. The list's distances and energies, per Mn, are from rougher runs with fewer k-points, on the structure relaxed from parallel spins. With the full k-points, and relaxed only where that promised a gain, this state lies 5.9 meV per Mn below parallel spins. Relaxing this order promised next to no gain, so its structure is the one to which the parallel start relaxed. The list leaves out further states, from −3.9 up.", "Without a U, the gap in r²SCAN of a compound with moments on an open d shell can be several times too narrow."]}}